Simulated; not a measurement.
{"formula": "Mg5Pd4Ga", "space_group": "P4/mmm", "property": "optical response and colour of a metal", "method": {"name": "r²SCAN", "program": "dft", "known_error": "In our tests on 21 metals, its reflectance near 633 nm missed the measured one by 4 percentage points in the median, but by 19 to 28 in copper, TiN and AuAl₂, and in an earlier test by 38 in VN."}, "notes": ["The spectrum is that of independent particles, without local fields or spin–orbit coupling. The free electrons' damping isn't calculated, but taken as 0.1 eV. The transitions between bands are smeared by 0.1 eV, and their lifetimes, which would smooth peaks and dips, are left out.", "A reflectance is a flat surface's at normal incidence, and the colour is that of its mirror reflection in daylight. They and ε are means over polarisations. The film is free-standing and has that mean ε, and the sunlight is AM1.5G. The sphere is far smaller than the wavelength, and a value for a range is a mean over photon energy.", "The lowest plasmon is taken as the first energy at which ε₁ rises through zero with an ε₂ under 2, or under 5 if that zero is sharp. The strongest peak of energy loss can lie far higher."], "values": {"unscreened_plasma_energy_of_free_electrons_eV": 6.44, "least_unscreened_plasma_energy_over_polarisations_eV": 5.89, "polarisation_of_plasmon_and_onset": "across c", "lowest_plasmon_eV": 7.97, "interband_onset_eV": null, "reflectance_percent": {"450 nm": 60, "550 nm": 72, "633 nm": 75, "650 nm": 76}, "permittivity_at_633_nm": {"ε1": -15, "ε2": 12}, "interband_ε2": {"0.5 eV": 121, "0.75 eV": 47, "1 eV": 26, "1.25 eV": 16, "1.5 eV": 13, "2 eV": 11, "3 eV": 8.2, "5 eV": 4.1}, "plasmonic_quality_−ε1/ε2_at_633_nm": 1.3, "colour_CIELAB": {"L*": 88, "a*": -1, "b*": 10, "C*": 10}, "sunlight_absorbed_by_an_opaque_piece_percent": 22, "daylight_through_a_10_nm_film_percent": 35, "width_of_hyperbolic_range_eV": 0.0, "absorption_of_a_small_sphere_in_water_um2_per_um3": {"400 to 700 nm": 23, "700 to 1350 nm": 2.6}, "mean_interband_ε2_from_800_to_2500_nm": 36}, "structure": {"cell": {"a": 3.195, "c": 15.846}, "sites": [["Mg", "1a", 0, 0, 0], ["Mg", "2g", 0, 0, 0.1953], ["Mg", "2g", 0, 0, 0.3894], ["Pd", "2h", 0.5, 0.5, 0.0972], ["Pd", "2h", 0.5, 0.5, 0.2942], ["Ga", "1d", 0.5, 0.5, 0.5]], "relaxed_in": "r²SCAN", "starting_structure": "a calculated one from the Alexandria database"}, "ground_state": {"method": "r²SCAN", "program": "dft", "energy_above_hull_meV_per_atom": 35, "magnetic_order": "none"}, "notes_on_the_results": {"notes": ["The free electrons' plasma energy is 6.44 eV (6.7 across c and 5.9 along c). The plasmon is given for light polarised across c, where the crystal conducts best. With the transitions between bands, the lowest plasmon lies at 7.97 eV, where that polarisation's ε₁ rises through zero and ε₂, with the free electrons' part, is 1.8. By axis, the lowest plasmons are: 7.97 eV across c and none under 8 eV along c.", "For light polarised across c, the ε₂ of the transitions between bands is already over 1 at 0.3 eV, the lowest energy that is looked at, so no onset is given. A clear window, in which it stays under 1 just above the plasmon, is looked for only where the plasmon lies under 5 eV.", "At 633 nm, depending on the polarisation, it reflects 78% across c and 70% along c, a contrast of 9 points by the unrounded values.", "The absorption of a small sphere of it in water has no strong, clear peak between 0.5 and 5 eV, but rises to 120 μm² per μm³ by 5 eV. The sphere's plasmon needs ε₁ near −3.5 and a small ε₂."]}, "run_times": {"this_property": ["r²SCAN single point with independent-particle optics (10 atoms, 392 k-points, 140 bands, k·p interpolation between the k-points): 1.9 min on 4 vCPUs (AMD EPYC)."]}}